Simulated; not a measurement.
{"formula": "MnAlF5", "space_group": "Immm", "property": "orbital make-up of the electronic states", "method": {"name": "r²SCAN+U (U = 1.7 eV on Mn), with Löwdin's projections of the states", "program": "our DFT code", "known_error": "In our tests on eleven compounds of Cr to Ni, VASP's U, which acts on other orbitals than our DFT code's, gave the d states 1 to 9 points more of the valence edge, in one made the lowest empty state another band's, and moved the d states' centre up by up to 0.4 eV and the anion's p down by up to 0.6 in the five where those were compared, while another choice of orbitals often changes a share by 10 to 60% of itself."}, "notes": ["Our DFT code projects the states on free atoms' orbitals, made orthogonal by Löwdin's method, and our own script averages over energy, so counts and shares are approximate.", "A shell's centre is the mean energy of the middle 80% of its filled states, over all its element's atoms, and its marks are the means around their 10% and 90% points. Its count includes its share of the bonds, so a formally empty shell has one too.", "What a shell has below the lowest energy that is counted, as in the 2s bands of N, O and F, is left out, so its count can be short.", "Energies are from the valence-band top, and states are counted down to −12 eV. A shell may have gaps between its marks, so its centre is a mean and needn't be a level. Weight in a distant band can pull a mark far out, and the centre too.", "The U lowers the filled states of the shell that it acts on and raises the empty ones, so these figures depend on its size.", "The shares of the highest filled and the lowest empty state are means over any states that are degenerate with them. Those within 0.3 eV can differ, since a flatter band nearby can outweigh that state.", "The remaining notes are on the crystal's structure and ground state.", "In our tests on five chlorides and bromides, the gap in r²SCAN with a U was up to 1.5 eV too narrow. We have tested no fluoride, whose gap may be several eV too narrow.", "r²SCAN+U can choose the wrong magnetic order, or give one to a crystal that really has none."], "caution": "Some of these results are doubtful; see the notes after them.", "values": {"filled_shells": {"Mn 3d": {"electrons_per_atom": 5.1, "centre_eV": -1.66, "lower_mark_eV": -4.8, "upper_mark_eV": -0.2}, "Al 3p": {"electrons_per_atom": 0.5, "centre_eV": -5.76, "lower_mark_eV": -7.3, "upper_mark_eV": -3.7}, "F 2p": {"electrons_per_atom": 5.7, "centre_eV": -4.33, "lower_mark_eV": -6.4, "upper_mark_eV": -2.7}}, "shares_within_0.3_eV_of_the_valence_band_top_percent": {"Mn 3d": 73, "F 2p": 23, "the rest": 4}, "shares_within_0.3_eV_of_the_conduction_band_bottom_percent": {"Mn 3d": 18, "Al 3p": 3, "F 2p": 2, "the rest": 77}, "shares_of_the_highest_filled_state_percent": {"Mn 3d": 72, "F 2p": 25, "the rest": 3}, "shares_of_the_lowest_empty_state_percent": {"Mn 3d": 12, "F 2p": 1, "the rest": 88}}, "structure": {"cell": {"a": 3.593, "b": 6.26, "c": 7.597}, "sites": [["Mn", "2a", 0, 0, 0], ["Al", "2c", 0.5, 0.5, 0], ["F", "2d", 0.5, 0, 0.5], ["F", "4h", 0, 0.2909, 0.5], ["F", "4i", 0, 0, 0.266]], "relaxed_in": "r²SCAN+U (U = 1.7 eV on Mn)", "starting_structure": "a calculated one from the Alexandria database"}, "ground_state": {"method": "r²SCAN+U", "program": "our DFT code", "energy_above_hull_meV_per_atom": 14, "magnetic_order": "antiferromagnetic"}, "notes_on_the_results": {"notes": ["The rest of the states lies in shells that aren't named, such as most elements' outer s, or in no orbital, as between the atoms. At the conduction-band bottom it is so large that the named shells are a poor description. Most metals' empty p shells aren't projected on, so their neighbours' counts and shares take in part of that weight."]}, "run_times": {"this_property": ["Our DFT code, r²SCAN+U single point with density of states (14 atoms, 100 k-points, 1,296-point k-mesh for the density of states, spin-polarised): 25 s on 16 vCPUs (AMD EPYC)."]}}